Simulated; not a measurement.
{"formula": "CoRh2TiO6", "space_group": "R3", "property": "magnetic ground state among collinear orders", "method": {"name": "r²SCAN+U (U = 2.3 eV on Co and 1.4 eV on Ti)", "program": "dft", "known_error": "On oxides and halides with a U in our tests, it told rightly whether a magnet has a net moment or is an antiferromagnet in 158 of 184, missed measured ordered moments by 0.3 μB on average, and gave an order to 10 of 11 that really have none. Its competing phases and elements may have used any of our builds. Put on one zero, their energies agreed within 0.13 meV per atom in nine of ten, but about one magnetic run in fifty ended in another state."}, "notes": ["The moments are spins alone, and a site's is that within a sphere whose radius is about 0.4 of its atom's shortest bond.", "A label such as O1 counts that element's sites, in the structure's order.", "In our tests on oxides, the gap in r²SCAN with a U missed measured ones by 0.5 eV on average, and was about as often too wide as too narrow."], "caution": "Some of these results are doubtful; see the notes after them.", "values": {"magnetic_order": "ferromagnetic", "kind_of_order_is_decided_in_this_method": false, "net_moment_μB_per_formula_unit": 3.0, "magnetisation_T": 0.33, "site_moments_μB": {"Co": 2.54, "O1": 0.04}, "list_of_orders": [{"order": "parallel spins", "energy_meV_per_magnetic_atom": 0}, {"order": "spins opposed in none of the Co–Co pairs at 5.10 Å and all at 5.49 Å", "energy_meV_per_magnetic_atom": 0.0}, {"order": "spins opposed in 2/3 of the Co–Co pairs at 5.10 Å and 1/3 at 5.49 Å", "energy_meV_per_magnetic_atom": 0.2}, {"order": "spins opposed in 2/3 of the Co–Co pairs at 5.10 Å and 2/3 at 5.49 Å", "energy_meV_per_magnetic_atom": 0.4}]}, "structure": {"cell": {"a": 5.098, "c": 13.91}, "sites": [["Co", "3a", 0, 0, 0], ["Rh", "3a", 0, 0, 0.2023], ["Rh", "3a", 0, 0, 0.7016], ["Ti", "3a", 0, 0, 0.5033], ["O", "9b", 0.0015, 0.7025, 0.605], ["O", "9b", 0.007, 0.3223, 0.1105]], "relaxed_in": "r²SCAN+U (U = 2.3 eV on Co and 1.4 eV on Ti)", "starting_structure": "a calculated one from the Alexandria database"}, "ground_state": {"method": "r²SCAN+U", "program": "dft", "energy_above_hull_meV_per_atom": 33}, "notes_on_the_results": {"notes": ["By their coarse meshes of k-points, the list's energies can be several meV off.", "The lowest orders that were compared lie within 1 meV per magnetic atom of each other, so in this method the crystal would order only below about 10 K, if at all, unless other pairs of spins couple more strongly.", "The magnetic order is undecided, since the lowest states are too close to rank with confidence. One of them has opposed spins and no net moment, and the values are for another.", "This is the lowest state found from five collinear starts. The list's distances and energies, per Co, are from rougher runs with fewer k-points, on the structure relaxed from parallel spins. With the full k-points, and relaxed only where that promised a gain, the best other state lies within 0.1 meV per Co of it. The gap depends on the order: in r²SCAN+U and on the same k-points, another state, with opposed spins and no net moment, has a gap that is 0.09 eV wider. The list leaves out the state without moments, which lies at +2261.", "The electrons with a U may settle in several states, and this is the lowest that a search found in this cell."]}}